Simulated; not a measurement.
{"formula": "Ca3Cr2Si3O12", "space_group": "Ia-3d", "property": "relaxed structure and ground state", "method": {"name": "PBEsol", "program": "dft", "in_general": "The crystal is relaxed with density functional theory in a plane-wave PAW code, using PBEsol, a GGA functional, with spin. DFT starts from a learned potential's guess (PET-MAD or PET-OMat) where that lies near the starting structure, and from the starting structure too where the guess goes far. A few collinear magnetic orders are tried wherever a moment survives, and the relaxation keeps the starting symmetry unless such an order lowers it. All this is at 0 K, for perfectly ordered crystals, without zero-point energy, spin–orbit coupling, a Hubbard U or long-range dispersion forces."}, "structure": {"cell": {"a": 11.969}, "sites": [["Ca", "24c", 0.125, 0, 0.25], ["Cr", "16a", 0, 0, 0], ["Si", "24d", 0.375, 0, 0.25], ["O", "96h", 0.0386, 0.0481, 0.6538]], "relaxed_in": "PBEsol", "starting_structure": "a measured one from the Crystallography Open Database", "before_relaxation": {"space_group": "Ia-3d", "cell": {"a": 11.997}, "sites": [["Ca", "24c", 0.125, 0, 0.25], ["Cr", "16a", 0, 0, 0], ["Si", "24d", 0.375, 0, 0.25], ["O", "96h", 0.0392, 0.0477, 0.6543]]}}, "values": {"volume_Å3_per_atom": 10.72, "density_g_per_cm3": 3.88, "formation_energy_eV_per_atom": -2.834, "band_gap_eV": 2.2, "least_direct_gap_eV": 2.22, "magnetic_order": "antiferromagnetic", "net_spin_moment_μB_per_formula_unit": 0.0, "largest_atomic_spin_moment_μB": 2.36}, "measured": ["Measured at an unlisted temperature: a = 11.997 Å (Andrut and Wildner, Physics and Chemistry of Minerals, 2002; COD 9007149). The relaxed volume is 0.7% smaller. In the measured cell, the relaxed fractional coordinates put every atom within 0.02 Å of its measured place."], "notes_on_the_results": {"notes": ["Relaxed Ca₃Cr₂Si₃O₁₂: space group Ia-3d, 80 atoms in the primitive cell, 10.72 Å³ per atom, 3.88 g/cm³", "Neighbours: Ca has 8 O (4 at 2.34 and 4 at 2.48 Å). Cr has 6 O at 1.98 Å [CrO₆ octahedron]. Si has 4 O at 1.65 Å [SiO₄ tetrahedron, angles 102 to 113°]. O has 1 Si at 1.65 Å, 1 Cr at 1.98 Å (Si–O–Cr 134°) and 2 Ca at 2.34 and 2.48 Å. The shortest Ca–Si distance is 2.99 Å, Ca–Cr 3.35 Å, Cr–Si 3.35 Å, Ca–Ca 3.66 Å and Si–Si 3.66 Å.", "Formation energy: −2.834 eV per atom, from fcc Ca (space group Fm-3m), bcc Cr (space group Im-3m), Si (space group Fd-3m) and O₂ molecules.", "Magnetism: antiferromagnetic, with no net moment. Spins are opposed in all of the Cr–Cr pairs at 5.18 Å and in none at 5.98 Å. The spins form alternating (100) layers, 3.0 Å apart. The moments within atomic spheres, whose radii are about 0.4 of each atom's shortest bond and so grow with it, are Cr ±2.36 μB.", "This is the lowest state found from 16 collinear starts. On the structure relaxed from parallel spins, rougher runs with fewer k-points give the states these energies in meV per Cr, by the share of Cr–Cr pairs that are opposed: this order (all at 5.18 Å and none at 5.98 Å), −4.4; 3/4 at 5.18 Å and 1/4 at 5.98 Å, −2.3; half at 5.18 Å and 1/3 at 5.98 Å, −1.0; 5/8 at 5.18 Å and half at 5.98 Å, −0.9; parallel, 0. With the full k-points, and relaxed only where that promised a gain, this state lies 4.4 meV per Cr below parallel spins. Relaxing this order promised next to no gain, so its structure is the one to which the parallel start relaxed. The list leaves out further states, from −0.1 up.", "Band gap (PBEsol): 2.20 eV, indirect, from H to a point near k = (0.33, 0, 0). The least direct gap is 2.22 eV, at a point near k = (0.67, 0, 0). Here k is in the reciprocal axes of the conventional cell."]}, "run_times": {"this_calculation": ["The learned potential PET-OMat, first guess at the structure, which DFT may not use (80 atoms): 15 s on 4 vCPUs (Intel Xeon).", "PBEsol single point, 16 runs (spin-polarised): from 10 s (80 atoms, 2×2×2 k-mesh, light settings) to 64 s (80 atoms, 4×4×4 k-mesh) on 16 vCPUs (AMD EPYC), summing to 5.9 min.", "PBEsol single point, 4 runs (80 atoms, 2×2×2 k-mesh, light settings): from 12 s to 48 s (spin-polarised) on 4 vCPUs (AMD EPYC), summing to 1.7 min.", "PBEsol relaxation (80 atoms, 3×3×3 k-mesh, spin-polarised, 6 steps): 21 s on 16 vCPUs (AMD EPYC).", "PBEsol single point with band energies, 2 runs (80 atoms, 4×4×4 k-mesh, spin-polarised): 37 s (bands at 8 k-points) and 44 s (bands at 13 k-points) on 16 vCPUs (AMD EPYC).", "Together these used 2.2 vCPU-hours."]}}